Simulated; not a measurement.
{"formula": "ZrAg3", "space_group": "Pmmn", "property": "Bader charges", "method": {"name": "r²SCAN, with Bader's analysis of the density", "program": "our DFT code", "known_error": "In our tests on over 100 crystals, our DFT code's and VASP's mean charges of an element differed by 0.01 e in the median, and by about 0.3 e at most, in perchlorates, where our DFT code's match a calculation with all the electrons."}, "notes": ["A Bader charge is not an oxidation state: in a salt it's usually smaller, and in an alloy it also counts how the atoms share the space.", "Our own script averages the atoms' charges, and gives any maximum of the density on a bond between two like atoms of a non-metal or metalloid to those atoms.", "Electrons between the atoms, as in an electride, count as an atom's unless the density has a maximum there."], "structure": {"origin_choice": 2, "cell": {"a": 4.844, "b": 6.093, "c": 4.951}, "sites": [["Zr", "2a", 0.25, 0.25, 0.1603], ["Ag", "2b", 0.25, 0.75, 0.1743], ["Ag", "4e", 0.25, 0.5037, 0.6662]], "relaxed_in": "r²SCAN", "starting_structure": "a calculated one from the Open Quantum Materials Database"}, "values": {"mean_charges_e": {"Zr": 1.63, "Ag": -0.54}, "mean_basin_volumes_Å3": {"Zr": 14.7, "Ag": 19.5}}, "ground_state": {"method": "r²SCAN", "program": "our DFT code", "energy_above_hull_meV_per_atom": 36, "magnetic_order": "none"}, "run_times": {"this_property": ["Our DFT code, r²SCAN single point with Bader charges (8 atoms, 588 k-points): 30 s on 4 vCPUs (AMD EPYC)."]}}